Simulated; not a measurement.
{"formula": "Ba3Te2Se", "space_group": "P-3m1", "property": "large polarons", "method": {"name": "r²SCAN+rVV10, by Fröhlich's model and Feynman's solution of it, from the band masses, the Born charges and the vibrations at Γ, with the response to a field in r²SCAN", "program": "dft", "known_error": "In our tests on six simple semiconductors and halides, the electrons' coupling lay within 20% of the value that follows from measurements in five (listed by Devreese, arXiv:cond-mat/0004497) and was half of it in CuCl (whose measured phonon we took from memory), and holes, edges of d or f bands and compounds of Pb, Bi or Po weren't tested."}, "notes": ["Spin–orbit coupling is left out. Where an edge is made of the levels of Te or Se, other than s levels, it can change that carrier's mass severalfold, and the other values change with the mass.", "Masses are in electron masses, at the polar phonons' energy from each band edge, and α is the Fröhlich coupling. The model leaves out short-range forces, which can trap a carrier whatever its α.", "The remaining notes are on the crystal's structure and ground state.", "The gap in r²SCAN+rVV10 is typically 20 to 30% too narrow, by our tests.", "With spin–orbit coupling a gap in r²SCAN+rVV10 is usually too narrow, so it needn't be nearer the real one than the gap without."], "values": {"electron_frohlich_coupling": 1.84, "electron_polaron_binding_meV": 35, "electron_polaron_mass_m_e": 0.57, "hole_frohlich_coupling": 2.2, "hole_polaron_binding_meV": 43, "hole_polaron_mass_m_e": 1.0, "mean_longitudinal_polar_phonon_meV": 19}, "structure": {"cell": {"a": 4.859, "c": 11.935}, "sites": [["Ba", "1a", 0, 0, 0], ["Ba", "2d", "1/3", "2/3", 0.3464], ["Te", "2d", "1/3", "2/3", 0.8269], ["Se", "1b", 0, 0, 0.5]], "relaxed_in": "r²SCAN+rVV10", "starting_structure": "a calculated one from the Open Quantum Materials Database"}, "ground_state": {"method": "r²SCAN+rVV10", "program": "dft", "energy_above_hull_meV_per_atom": 11, "magnetic_order": "none"}, "notes_on_the_results": {"notes": ["ε∞ is 5.23 and ε₀ is 11.5, and 1/ε∞ − 1/ε₀, as a mean over directions, is 0.104. The longitudinal polar modes that screen most lie at about 19 meV.", "Electrons, at M: the conductivity mass is 0.39, and α uses ⟨√m⟩² = 0.43. Summed over the polar modes, α is 1.84, and with a mean phonon of 19 meV the length √(ħ/2mω) is 21.8 Å. The polaron is bound by 35.4 meV, and its mass is 0.57. With the band's anisotropy, the coupling is taken to add to the polaron's mass as α = 2.07 would in a round band. By direction and band, the masses run from about 0.28 to 1.3 or more, so one mass stands for them only roughly.", "Holes, at Γ: the conductivity mass is 0.65, and α uses ⟨√m⟩² = 0.62, over 2 bands. Summed over the polar modes, α is 2.20, and with a mean phonon of 19 meV the length √(ħ/2mω) is 18.2 Å. The polaron is bound by 42.6 meV, and its mass is 1.0. The bands' mixing, which is left out, would make the polaron heavier. By direction and band, the masses run from about 0.24 to 1.4 or more, so one mass stands for them only roughly."]}, "run_times": {"this_property": ["r²SCAN+rVV10 finite-difference Γ-point phonons with their ground state (6 atoms, 72 k-points): 18 s on 16 vCPUs (AMD EPYC).", "r²SCAN DFPT permittivity and Born charges with their ground state (6 atoms, 72 k-points, further k-points of its own for the field's response): 33 s on 4 vCPUs (AMD EPYC).", "r²SCAN+rVV10 single point with band energies, 2 runs (6 atoms, 50 k-points): 13 s (bands at 56 k-points) and 14 s (bands at 98 k-points) on 4 vCPUs (AMD EPYC).", "Together these used 8.8 vCPU-minutes."]}}